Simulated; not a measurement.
{"formula": "EuPdP", "space_group": "P6_3/mmc", "property": "magnetic ground state among collinear orders", "method": {"name": "r²SCAN", "program": "dft", "known_error": "On compounds whose moments are Eu's in our tests, it told rightly whether a magnet has a net moment or is an antiferromagnet in 40 of 65, gave a net moment to 25 of the 51 antiferromagnets, and gave moments to all 6 that have no magnetic order. Its competing phases and elements may have used one too. Put on one zero, their energies agreed within 0.13 meV per atom in nine of ten, but about one magnetic run in fifty ended in another state."}, "notes": ["The moments are spins alone, and a site's is that within a sphere whose radius is about 0.4 of its atom's shortest bond.", "The polarisation is averaged over about 0.1 eV.", "Eu's filled 4f levels lie too high, and can add states of one spin at the Fermi level, so the polarisation may be far too large.", "r²SCAN puts Eu's filled 4f levels too high, which narrows the gap of a compound of divalent Eu or closes it, and its volume can be 5% too small. It also binds trivalent Eu too weakly, by about 0.6 eV for each Eu atom beyond its usual error, in our test against measurement.", "r²SCAN can choose the wrong magnetic order in a metal."], "caution": "Some of these results are doubtful; see the notes after them.", "values": {"magnetic_order": "ferromagnetic", "kind_of_order_is_decided_in_this_method": false, "net_moment_μB_per_formula_unit": 6.67, "magnetisation_T": 1.26, "site_moments_μB": {"Eu": 6.68, "Pd": -0.06, "P": -0.07}, "spin_polarisation_at_fermi_level_percent": 83, "list_of_orders": [{"order": "spins opposed in 2/3 of the Eu–Eu pairs at 4.14 Å and all at 4.16 Å", "energy_meV_per_magnetic_atom": -2.7}, {"order": "parallel spins", "energy_meV_per_magnetic_atom": 0}, {"order": "spins opposed in 2/3 of the Eu–Eu pairs at 4.14 Å and half at 4.16 Å", "energy_meV_per_magnetic_atom": 0.6}, {"order": "spins opposed in none of the Eu–Eu pairs at 4.14 Å and half at 4.16 Å", "energy_meV_per_magnetic_atom": 0.8}]}, "structure": {"cell": {"a": 4.145, "c": 8.327}, "sites": [["Eu", "2a", 0, 0, 0], ["Pd", "2c", "1/3", "2/3", 0.25], ["P", "2d", "1/3", "2/3", 0.75]], "relaxed_in": "r²SCAN", "starting_structure": "a calculated one from the Materials Project"}, "ground_state": {"method": "r²SCAN", "program": "dft", "energy_above_hull_meV_per_atom": 0}, "notes_on_the_results": {"notes": ["By their coarse meshes of k-points, the list's energies can be several meV off.", "Learned potentials relaxed some other structures of this formula and put them higher, and DFT didn't calculate them, so one may still be lower.", "The magnetic order is undecided, since the lowest states are too close to rank with confidence. One of them has opposed spins and no net moment, and the values are for another.", "This is the lowest state found from seven collinear starts. The list's distances and energies, per Eu, are from rougher runs with fewer k-points, on the structure relaxed from parallel spins. With the two compared states relaxed and with the full k-points, the best other state lies 1.1 meV per Eu higher. The list leaves out further states, from +1.3 up."]}}